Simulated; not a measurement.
{"fragment": "NH3", "formula": "H3N", "covered_by": "CH2CHCH2*, 3 in the cell, or 2.9 a nm²", "face": "Ir(111)", "about": "Part of a network of reactions for the thermal atomic layer deposition of Ir on itself. The slab was cut from the crystal at rev-vdW-DF2's lattice (a = 3.859 Å), and is 11.1 Å thick, with its lowest 67% of atoms held. In rev-vdW-DF2's tests of this slab with Cl, CO and an adatom, a finer k-mesh than the energies' moved an energy of adsorption by up to 0.02 eV (1.0%), a wider cell (where the site was the same) by 0.05 eV (2.3%), and more held layers by 0.06 eV (2.9%), where the percentages are of those energies' mean size.", "method": "Plane-wave PAW DFT in our DFT code. rev-vdW-DF2 made the structures and vibrations, from starts that learned potentials proposed, and r²SCAN+rVV10, optB88-vdW and RPBE are single points on those structures. optB88-vdW is close kin to rev-vdW-DF2, so their agreement shows little. RPBE has no dispersion, so it binds large fragments too weakly, to the slab and to each other. A star marks what is adsorbed. Energies are electronic, with no zero-point energy unless they say so. PET-MAD ran with D3 dispersion. The slab is Ir96, with its lowest 64 atoms held, in a cell of 1.03 nm² by 27.5 Å, with a dipole correction. Its k-mesh is 2×2 shifted for structures and 3×3 shifted for energies, which are extrapolated from a Gaussian smearing of 0.2 eV. Each energy had a search for lower electronic states. rev-vdW-DF2's also tested for a magnet, and the other methods have spin only where it found one. In a bond or a structure the slab's atoms are marked (s) and the layer's (l), and z is from the slab's highest atom under the layer alone. Atoms count as bonded within 1.22 times the sum of their covalent radii plus 0.1 Å, and hollows of different stacking aren't told apart. Wavenumbers are with the slab held still, so by the reduced mass the stretch of a bond to one of its atoms is too low, by up to about half where that atom is much the lighter. The layer is held still too, so the stretch of a heavy atom's bond to one of its light atoms can be several times too low. The layer's copies are spectators, and whatever the equation names is added to them. Every structure has that same count, which stay whole on the slab but are arranged anew, and its energy is taken against the layer alone, as its own search arranged it, which needn't be the lowest way. What is added can squeeze the spectators into the rest of a small cell, which can cost more than on a wide face at this coverage. Only a metal atom that is added, bare or in a complex, may bond to spectators, and not if one of its ligands is their like. Any other bond to one counts as another species, and so as another step. Whether such a layer would form, or last at a process's temperature, isn't tested here.", "the_layer_alone_in_rev-vdW-DF2": {"copies_by_their_bonds": {"C to 1 Ir (×3)": 3}}, "known_errors": ["Against 9 binding energies of H, O and small molecules on Ru, Rh and Ir, derived from measurements, the mean absolute error was 0.33 eV (29% of the mean size) in rev-vdW-DF2, 0.49 (43%) in r²SCAN+rVV10, 0.33 (29%) in optB88-vdW and 0.29 (25%) in RPBE. In rev-vdW-DF2, all of them were too strong. RPBE's error is mostly that of NH₃ and two alkanes, which it binds too weakly or not at all. In rev-vdW-DF2, 7 differences between them of over 0.2 eV (0.61 on average) were 25% off, and 100% had the right sign. So rev-vdW-DF2 missed our pass mark (0.2 eV and 25%, with differences under 50% off and 85% right in sign). Trends between faces are barely tested. No measured case had a halogen, a precursor or a large ligand, or was on Mo or a compound.", "That check is of clean faces. Among spectators only two values were checked, water's binding among O on Ru and CO's barrier to burning among O on Rh (with 0.44 of a layer, against the measured 0.5), and the mean absolute error was 0.18 eV (20% of the mean size) in rev-vdW-DF2, 0.33 (37%) in r²SCAN+rVV10, 0.18 (21%) in optB88-vdW and 0.27 (30%) in RPBE. These are too few for a pass.", "A lower arrangement may exist. A fragment that is no step's reactant has seldom had such a start.", "Of 161 random states and tops on covered faces, a search twice as long from another seed found one lower by over 0.1 eV for 29 (18%), by 1.12 eV at most, and only a higher one for 25. It found one for 1 of the 2 that had none.", "In 14 random cases with no spin in the narrower cells, VASP's r²SCAN+rVV10 gave the saddles' heights over their two ends within 0.008 eV of this program's on average (1.0% of their mean size), and 0.04 eV at worst."], "search": "The learned potential PET-MAD relaxed 72 starts, and then 32 changes to the lowest. Another learned potential relaxed the lowest again. DFT relaxed 4 of the proposed structures.", "reaction": "NH3(g) → NH3*", "its_energy_eV": {"covered": {"rev-vdW-DF2": -0.8, "r²SCAN+rVV10": -0.94, "optB88-vdW": -0.7, "RPBE": 0.2, "range": "1.14 eV, 173% of their mean size (0.24 eV without RPBE)", "signs": "differ, but only by RPBE's"}, "clean": {"rev-vdW-DF2": -1.3, "r²SCAN+rVV10": -1.48, "optB88-vdW": -1.28, "RPBE": -0.74}}, "rise_from_the_clean_face_eV": {"rev-vdW-DF2": 0.51, "r²SCAN+rVV10": 0.54, "optB88-vdW": 0.57, "RPBE": 0.93, "range": "0.42 eV, 66% of their mean size (0.06 eV without RPBE)", "signs": "agree"}, "in_rev-vdW-DF2": {"bonded": "N to 1 Ir", "bonded_on_the_clean_face": "N to 1 Ir", "bonds_to_the_slab_Å": {"N1–Ir(s)": [2.16]}, "own_bonds_Å": {"N1–H2": 1.02, "N1–H3": 1.03, "N1–H4": 1.02}, "bader_charge_e": 0.19, "bader_charges_e": {"N1": -0.97, "H2": 0.38, "H3": 0.39, "H4": 0.39}, "work_function_eV": {"the_layer_alone": 4.14, "with_it": 3.88}, "wavenumbers_cm-1": "66 134 145 371 654 663 1141 1564 1568 3297 3421 3423", "to_the_nearest_spectators_Å": ["H2–H(l) 2.41", "H4–H(l) 2.68", "H2–H(l) 2.76"], "structure_Å": "N1 0.00 0.00 2.00; H2 0.96 -0.07 2.36; H3 -0.43 0.87 2.32; H4 -0.55 -0.80 2.34; Ir(s) 0.02 -0.01 -0.16; H(l) 1.41 -2.42 2.56; H(l) -2.80 -2.24 2.26; H(l) 3.13 1.63 2.37"}, "run_times": ["a search for a fragment's layers with the learned potential PET-MAD (152 atoms): 3,305 s on 16 vCPUs (AMD EPYC).", "anneals by molecular dynamics, and relaxations with a learned potential, and not DFT (120 atoms): 92 s on one shared H100.", "relaxations with a learned potential, and not DFT, 2 runs (120 to 124 atoms): 1 to 2 s each on one shared H100.", "rev-vdW-DF2 relaxation of a slab in our DFT code, 9 runs (120 to 124 atoms): 122 to 404 s each on 16 vCPUs (AMD EPYC, Intel Xeon).", "rev-vdW-DF2 single point on a slab in our DFT code, with a search for lower electronic states, 4 runs (120 to 124 atoms): 62 to 1,092 s each on 16 vCPUs (AMD EPYC, Intel Xeon).", "a search for a fragment's poses with the learned potential PET-MAD (100 atoms): 77 s on 16 vCPUs (AMD EPYC).", "a search for a fragment's poses among spectators with the learned potential PET-MAD (124 atoms): 557 s on 16 vCPUs (AMD EPYC).", "r²SCAN+rVV10 single point on a slab in our DFT code, with a search for lower electronic states, 2 runs (120 to 124 atoms): 332 to 397 s each on 16 vCPUs (AMD EPYC, Intel Xeon).", "optB88-vdW single point on a slab in our DFT code, with a search for lower electronic states, 2 runs (120 to 124 atoms): 81 to 112 s each on 16 vCPUs (AMD EPYC).", "RPBE single point on a slab in our DFT code, with a search for lower electronic states, 2 runs (120 to 124 atoms): 95 to 206 s each on 16 vCPUs (AMD EPYC, Intel Xeon).", "rev-vdW-DF2 force constants of an adsorbate by finite differences in our DFT code (124 atoms): 802 s on 16 vCPUs (AMD EPYC)."]}